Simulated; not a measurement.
{"formula": "Ge", "space_group": "Fd-3m", "property": "sound speeds, the Debye temperature, and rough estimates of the thermal conductivity", "method": {"name": "Christoffel's equation for sound, starting from the crystal as relaxed in r²SCAN+D3", "program": "dft", "run_in": "r²SCAN+D3", "by_quantity": ["Debye temperature, longitudinal speed of sound, transverse speed of sound: r²SCAN+D3, from the elastic constants"], "in_general": "The elastic constants, from strained cells in the ground state's own method, give the speeds and the Debye temperature. Cahill's model gives the conductivity of a glass, and Slack's formula a rough one for the crystal, with no scattering calculated and the anharmonicity guessed from Poisson's ratio. In our test on 51 measured crystals, with r²SCAN's elastic constants, Slack's was typically off by a factor of 2.6, either way. The ground state's own program gives the stresses. Our own scripts fit the elastic constants to them, and apply the published formulas."}, "values": {"longitudinal_sound_speed_of_a_polycrystal_in_km/s": 5.27, "shear_sound_speed_of_a_polycrystal_in_km/s": 3.24, "Debye_mean_of_the_sound_speeds_in_km/s": 3.55, "highest_sound_speed_in_any_direction_in_km/s": 5.56, "lowest_sound_speed_in_any_direction_in_km/s": 2.79, "acoustic_impedance_of_a_polycrystal_in_MRayl": 28.2, "Debye_temperature_from_the_elastic_constants_in_K": 375, "least_lattice_thermal_conductivity_at_300_K_by_Cahill's_model_in_W/(m_K)": 0.75, "lattice_thermal_conductivity_at_300_K_by_Slack's_formula_in_W/(m_K)": 46.4}, "structure": {"origin_choice": 2, "cell": {"a": 5.648}, "sites": [["Ge", "8a", 0.125, 0.125, 0.125]], "relaxed_in": "r²SCAN+D3", "starting_structure": "a measured one from the Crystallography Open Database"}, "notes_on_the_results": {"notes": ["Sound, from the elastic constants by the DFT code's r²SCAN+D3: in a polycrystal 5.27 km/s lengthwise and 3.24 in shear, from a bulk modulus of 73.6 GPa, a shear modulus of 56.2 GPa and a density of 5.35 g/cm³. Its acoustic impedance is 28.2 MRayl.", "The three waves' speeds in km/s are 4.91, 3.58 and 3.58 along a. Over all directions they range from 2.79 to 5.56.", "Debye temperature: 375 K, from a mean speed of 3.55 km/s, which is over the single crystal's directions and weights the slowest waves most.", "Cahill's model gives 0.75 W/(m K) at 300 K for the conductivity that its lattice would have as a glass, which is roughly the least that it could have.", "Slack's formula gives 46 W/(m K) at 300 K, for 2 atoms in the primitive cell and a Grüneisen parameter of 1.27, which is only guessed from Poisson's ratio, 0.20. No scattering of phonons was calculated."]}, "run_times": {"this_calculation": ["r²SCAN+D3 relaxation in a fixed cell for the elastic constants, 2 runs (2 atoms, 21×21×21 k-mesh, 2 steps): 12 s each on 16 vCPUs (Intel Xeon)."]}}